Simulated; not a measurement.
{"formula": "CoBr2", "space_group": "P-3m1", "property": "the elastic constants, and the bulk, shear and Young's moduli", "method": {"name": "small strains, starting from the crystal as relaxed in vdW-DF-cx", "program": "VASP 6.6.1", "run_in": "vdW-DF-cx", "as_run": ["VASP strained the relaxed crystal, in vdW-DF-cx."], "by_quantity": ["bulk modulus: vdW-DF-cx, Hill's mean"], "in_general": "The cell is strained slightly along each independent direction, its atoms are relaxed, and the elastic constants are read from the stresses, in the ground state's own method and magnetic order. The moduli are Hill's means for a dense polycrystal at 0 K. They say how a perfect crystal gives at first, and nothing of when it yields or breaks. Our DFT code, VASP or ABINIT gives the forces and stresses, and our own scripts fit the constants to them. Outside our DFT code they also relax the atoms, and they correct VASP's stress for its cutoff.", "caveats": ["The ground state's runs didn't search the filling of the open d or f shell, so a state of lower energy, perhaps with a gap, may have been missed."]}, "notes": ["VASP strained the relaxed crystal, in vdW-DF-cx."], "values": {"bulk_modulus_in_GPa": 23, "shear_modulus_in_GPa": 10, "Young's_modulus_in_GPa": 27}, "structure": {"cell": {"a": 3.654, "c": 5.996}, "sites": [["Co", "1a", 0, 0, 0], ["Br", "2d", "1/3", "2/3", 0.2392]], "relaxed_in": "vdW-DF-cx", "starting_structure": "a calculated one from the Materials Project"}, "notes_on_the_results": {"notes": ["Elastic constants in GPa (atoms relaxed under strains of about 2%, x along a and y in the plane of a and b): C₁₁ = 55.7, C₁₂ = 30.9, C₁₃ = 8.3, C₃₃ = 26.4, C₄₄ = 7.5, C₁₄ = −2.7.", "A polycrystal, by Hill's mean: bulk modulus 23.1 GPa, shear modulus 10.4 GPa, Young's modulus 27.1 GPa, Poisson's ratio 0.30."]}, "run_times": {"this_calculation": ["The learned potential PET-OMat, finite-difference Hessian to precondition DFT's relaxation, 5 runs (6 atoms): 9 to 12 s each on 4 vCPUs (Intel Xeon), summing to 54 s.", "VASP, vdW-DF-cx relaxation in a fixed cell for the elastic constants, 5 runs (6 atoms, 2,166 k-points, spin-polarised): from 8.3 min (2 steps) to 66 min (3 steps) on 16 vCPUs, summing to 3.5 h.", "Together these used 57 vCPU-hours."]}}